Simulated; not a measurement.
{"formula": "CoIr", "space_group": "P4/mmm", "property": "Mössbauer parameters", "of": {"nucleus": "193Ir"}, "method": {"name": "r²SCAN", "program": "dft", "known_error": "These runs use the DFT code's usual PAW data, as the ground state did."}, "notes": ["The hyperfine field rests on the calculated magnetic order, leaves out its orbital and dipolar parts, which can be as large, and isn't given as a value. It has hardly been tested at this nucleus, and may be several times off.", "Spin–orbit coupling is left out, which can move the gradients at and beside Ir. In our tests it moved some heavy elements' by next to nothing, and Bi's in Bi₂Se₃ by over half.", "The gradients are those of the magnetic state, whose order, uneven filling of the orbitals or slight distortion can give a site a gradient or an asymmetry that the structure's symmetry forbids.", "The remaining notes are on the crystal's structure and ground state.", "r²SCAN puts the magnetic metals Cr, Fe and Co too low in energy beside many of their compounds, so one that has been made can seem unstable, most of all where that element is among its competing phases.", "r²SCAN can give a metal moments that are too large, or that the real one lacks, and can choose the wrong order."], "caution": "The crystal's structure or ground state is in some doubt; see the notes after the results.", "values": {"sites": {"Ir": {"isomer_shift_mm_per_s": 0.6, "quadrupole_splitting_mm_per_s": 1.8, "Vzz_1e21_V_per_m2": 11.6, "asymmetry": 0, "Vzz_axis": "along c", "contact_hyperfine_field_T": null}}}, "structure": {"cell": {"a": 2.677, "c": 3.523}, "sites": [["Co", "1a", 0, 0, 0], ["Ir", "1d", 0.5, 0.5, 0.5]], "relaxed_in": "r²SCAN", "starting_structure": "a calculated one from the Alexandria database"}, "ground_state": {"method": "r²SCAN", "program": "dft", "energy_above_hull_meV_per_atom": 67, "magnetic_order": "antiferromagnetic"}, "notes_on_the_results": {"notes": ["The parameters are for atoms at rest. Velocities are for the γ ray of 73 keV. The splitting has the sign of eQVzz, for the ground level's tabulated quadrupole moment Q of +751 mb (Stone, IAEA, INDC(NDS)-0833, 2021).", "At Ir the calculation gives a contact hyperfine field of zero.", "By Löwdin's projections in the DFT code, Ir's d orbitals hold 8.02 electrons, and dxy + dx²−y² − (dxz + dyz)/2 − dz² is −0.09, with z along the axis of Vzz. These counts move charge from anions to cations, so they compare only between sites with like neighbours, and to about 0.03 electron. A positive imbalance makes Vzz more positive, but uneven p orbitals, which aren't counted, often outweigh it.", "The isomer shift is against Ir metal, from the density at the nucleus by a straight line that is fitted to the measured shifts of 7 sites. So few sites make the known error itself unsure, and five of them are complex ions, which we calculated in salts of our own choice.", "The remaining notes are on the crystal's structure and ground state.", "Another structure of this formula, one from the Materials Project in space group P-6m2, lies 56 meV per atom below the crystal."]}, "run_times": {"this_property": ["r²SCAN single point with electric field gradients (4 atoms, 19,404 k-points, spin-polarised): 1.7 min on 16 vCPUs (Intel Xeon).", "r²SCAN single point with electric field gradients on a coarser k-mesh as a check (4 atoms, 7,200 k-points, spin-polarised): 6.0 min on 4 vCPUs (Intel Xeon).", "r²SCAN single point (4 atoms, 4,056 k-points, spin-polarised): 68 s on 4 vCPUs (Intel Xeon).", "Together these used 55 vCPU-minutes."]}}